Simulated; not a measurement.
{"formula": "(NH4)2CrF5·6H2O", "space_group": "P-3c1", "property": "effective masses", "method": {"name": "r²SCAN+U+rVV10 without spin–orbit coupling or phonons, as the bare bands' conductivity masses, averaged over each edge's carriers at 300 K", "program": "The DFT code and BoltzTraP2 26.3.1"}, "notes": ["A carrier's mass is the harmonic mean over directions.", "The distance to the next band is the least at one k-point, among the states within 0.1 eV of the edge.", "A density-of-states mass is that of one band with both spins which would hold as many carriers.", "The moments are held in their order, which a real crystal may have lost at 300 K. Another order, even of nearly the same energy, can halve or double a heavy mass.", "Values are capped at 50 mₑ. A heavier mass is only rough, and the interpolation's noise can make it far too light.", "These masses can depend strongly on the U, and with the same U two codes differed by a quarter in one of our tests. Real carriers in such a crystal may hop as small polarons, which are left out.", "But for a few atoms, the crystal's cell is nearly 2 copies of a smaller one. The smaller cell's bands and phonon branches are folded into this one's zone, so a gap may be direct, or a state or mode lie at Γ, only by that folding.", "The remaining notes are on the crystal's structure and ground state.", "In our tests on oxides, the gap in r²SCAN with a U missed measured ones by 0.5 eV on average, and was about as often too wide as too narrow.", "r²SCAN+U+rVV10 can choose the wrong magnetic order, or give one to a crystal that really has none."], "caution": "Some of these results are doubtful; see the notes after them.", "structure": {"cell": {"a": 6.799, "c": 13.342}, "sites": [["N", "4d", "1/3", "2/3", 0.1744], ["H", "4d", "1/3", "2/3", 0.0971], ["H", "12g", 0.115, 0.2564, 0.3452], ["H", "12g", 0.176, 0.4189, 0.9389], ["H", "12g", 0.2059, 0.5109, 0.2003], ["Cr", "2b", 0, 0, 0], ["O", "12g", 0.0744, 0.2631, 0.9116], ["F", "4d", "1/3", "2/3", 0.4701], ["F", "6f", 0.2683, 0, 0.25]], "relaxed_in": "r²SCAN+U+rVV10 (U = 1 eV on Cr)", "starting_structure": "a measured one from the Crystallography Open Database"}, "values": {"electron_mass_mₑ": 33, "electron_masses_by_direction_mₑ": {"in the ab plane": 35, "along c": 30}, "electron_density_of_states_mass_mₑ": 13, "effective_density_of_conduction_states_at_300_K_per_cm3": 1.2e+21, "conduction_bottom_at": "M", "distance_to_the_next_conduction_band_of_its_spin_eV": 0.0, "distance_to_the_conduction_bottom_of_the_other_spin_eV": 0.4, "hole_mass_mₑ": 15, "hole_masses_by_direction_mₑ": {"in the ab plane": "over 50", "along c": 6.0}, "hole_density_of_states_mass_mₑ": 14, "effective_density_of_valence_states_at_300_K_per_cm3": 1.3e+21, "valence_top_at": "Γ", "distance_to_the_next_valence_band_of_its_spin_eV": 0.0, "distance_to_the_valence_top_of_the_other_spin_eV": 1.34}, "ground_state": {"method": "r²SCAN+U+rVV10", "program": "dft", "energy_above_hull_meV_per_atom": 4, "magnetic_order": "ferromagnetic", "kind_of_order_is_decided_in_this_method": false}, "notes_on_the_results": {"notes": ["The valence band comes within 0.02 eV of its top at M too.", "Holes, whose edge lies at Γ: 76 mₑ in the ab plane and 5.98 along c, with a harmonic mean of 15.5. Their band comes within 0.02 eV of that edge at M, where the gap counts as direct. Their density-of-states mass, that of one band with both spins which would hold as many carriers as all their valleys do, is 14.1 mₑ. Two bands of one spin meet at the edge, to within 5 meV. The other spin's edge lies about 1.34 eV lower.", "The remaining notes are on the crystal's structure and ground state.", "Its volume ends 5% smaller than in the measured structure from which it began. The calculation leaves out thermal and zero-point expansion.", "The crystal's relaxation began in space group C2/c with 68 atoms in the primitive cell, and ended within 0.03 Å of the higher symmetry of space group P-3c1.", "The magnetic order is undecided, since the lowest states are too close to rank with confidence."], "on_the_method": {"known_error": "We have no test on magnets or on crystals of molecules or on bands as narrow as its electrons' and holes', whose masses depend strongly on the functional and the U, and whose real carriers often hop as small polarons."}}, "run_times": {"this_property": ["r²SCAN+U+rVV10 single point with band energies, 5 runs (68 atoms, 96 k-points, spin-polarised): from 33 s (bands at 19 k-points) to 2.2 min (bands at 320 k-points) on 16 vCPUs (AMD EPYC), summing to 7.1 min.", "BoltzTraP2, band interpolation and Boltzmann transport (68 atoms, 10 bands, 194 irreducible k-points): 4 s on 4 vCPUs (AMD EPYC).", "Together these used 1.9 vCPU-hours."]}}